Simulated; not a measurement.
{"formula": "ZnP2", "space_group": "P2_1/c", "property": "phonon spectrum", "method": {"name": "harmonic phonons by finite displacements in r²SCAN", "program": "The DFT code for the forces and phonopy 4.13 for the interpolation, with our own scripts for the force constants and sums", "known_error": "In our tests of r²SCAN on insulators without moments, the highest optical frequency at Γ, without any longitudinal shift, was typically 1.3% from the measured one (91 crystals) and the entropy at 298 K 1.2% (62), with nine in ten within about 6 and 4%, but one soft polar mode was 30% too low."}, "notes": ["The force constants are from frozen waves at 8 distinct wavevectors, on a superlattice that is at least 14 Å across.", "The LO–TO splitting is from Born charges and ε∞ found by perturbation theory with r²SCAN.", "The sums over the modes are given whether or not the crystal survives to each temperature, and leave out anharmonicity and thermal expansion.", "An instability between the calculated wavevectors could be missed, as could a weak one to a uniform strain.", "The Debye temperature is that of a Debye spectrum with the same mean frequency, and can lie far from the usual one, which rests on the sound waves.", "The dispersion's lines are in the reciprocal axes of the conventional cell, and run from Γ up to the wave that doubles the primitive cell. A point with * is interpolated, which is least sure for the lowest branches, and can make a real mode imaginary. At ζ = 0 the longitudinal modes have their shift for that direction.", "Wavevectors q are in the reciprocal axes of the conventional cell."], "values": {"has_imaginary_modes": false, "highest_frequency_cm-1": 468, "optical_frequencies_at_gamma_cm-1": [81, 88, 95, 97, 97, 98, 106, 107, 107, 112, 115, 117, 118, 128, 128, 132, 134, 134, 139, 139, 143, 154, 173, 187, 197, 209, 216, 218, 226, 232, 242, 246, 264, 267, 273, 282, 285, 325, 326, 327, 330, 344, 345, 352, 353, 353, 360, 364, 366, 373, 384, 397, 404, 430, 433, 434, 436, 436, 436, 443, 444, 448, 455, 455, 457, 461, 467, 467, 468], "frequencies_at_zone_boundary_cm-1": {"q = (1/2, 0, 0)": [58, 63, 65, 75, 87, 88, 92, 98, 103, 104, 104, 106, 108, 108, 112, 119, 122, 127, 129, 130, 132, 138, 140, 142, 147, 158, 185, 199, 208, 209, 228, 229, 245, 247, 251, 264, 269, 273, 274, 291, 320, 326, 330, 330, 342, 344, 353, 354, 354, 362, 362, 365, 374, 385, 398, 404, 430, 432, 434, 434, 436, 437, 443, 445, 450, 452, 455, 459, 462, 467, 468, 468], "q = (0, 1/2, 0)": [62, 62, 74, 74, 97, 97, 99, 99, 105, 105, 109, 109, 114, 114, 126, 126, 133, 133, 137, 137, 140, 140, 154, 154, 157, 157, 200, 200, 208, 208, 224, 224, 235, 235, 251, 251, 268, 268, 282, 282, 317, 317, 326, 326, 349, 349, 353, 353, 356, 356, 362, 362, 378, 378, 401, 401, 431, 431, 435, 435, 436, 436, 443, 443, 452, 452, 453, 453, 461, 461, 466, 466], "q = (0, 0, 1/2)": [64, 64, 78, 78, 98, 98, 106, 106, 110, 110, 117, 117, 123, 123, 128, 128, 129, 129, 132, 132, 133, 133, 142, 142, 169, 169, 190, 190, 206, 206, 215, 215, 233, 233, 257, 257, 266, 266, 274, 274, 327, 327, 331, 331, 338, 338, 348, 348, 359, 359, 368, 368, 388, 388, 393, 393, 424, 424, 424, 424, 440, 440, 445, 445, 452, 452, 457, 457, 464, 464, 467, 467], "q = (1/2, 1/2, 0)": [66, 66, 68, 68, 94, 94, 96, 96, 104, 104, 109, 109, 112, 112, 125, 125, 132, 132, 139, 139, 146, 146, 156, 156, 174, 174, 188, 188, 207, 207, 223, 223, 231, 231, 254, 254, 269, 269, 283, 283, 317, 317, 326, 326, 349, 349, 352, 352, 356, 356, 361, 361, 377, 377, 401, 401, 432, 432, 434, 434, 436, 436, 444, 444, 451, 451, 454, 454, 460, 460, 468, 468], "q = (1/2, 0, 1/2)": [72, 72, 74, 74, 87, 87, 91, 91, 112, 112, 120, 120, 124, 124, 126, 126, 128, 128, 133, 133, 148, 148, 156, 156, 162, 162, 186, 186, 206, 206, 216, 216, 238, 238, 252, 252, 265, 265, 275, 275, 326, 326, 330, 330, 336, 336, 351, 351, 364, 364, 366, 366, 385, 385, 396, 396, 423, 423, 424, 424, 440, 440, 445, 445, 453, 453, 457, 457, 463, 463, 467, 467], "q = (0, 1/2, 1/2)": [87, 87, 87, 87, 99, 99, 103, 103, 111, 111, 116, 116, 127, 127, 130, 130, 138, 138, 138, 138, 152, 152, 160, 160, 176, 176, 179, 179, 206, 206, 210, 210, 239, 239, 244, 244, 264, 264, 270, 270, 322, 322, 327, 327, 343, 343, 344, 344, 362, 362, 363, 363, 389, 389, 391, 391, 423, 423, 423, 423, 440, 440, 445, 445, 452, 452, 454, 454, 463, 463, 464, 464], "q = (1/2, 1/2, 1/2)": [88, 88, 88, 88, 99, 99, 100, 100, 114, 114, 118, 118, 125, 125, 127, 127, 137, 137, 137, 137, 158, 158, 164, 164, 175, 175, 177, 177, 204, 204, 208, 208, 240, 240, 244, 244, 265, 265, 271, 271, 320, 320, 326, 326, 344, 344, 346, 346, 363, 363, 363, 363, 389, 389, 391, 391, 423, 423, 423, 423, 440, 440, 445, 445, 451, 451, 455, 455, 463, 463, 464, 464]}, "dispersion_cm-1": {"(ζ, 0, 0)": {"ζ = 0": [0, 0, 0, 81, 88, 95, 97, 97, 98, 106, 107, 107, 112, 115, 117, 118, 128, 128, 132, 133, 134, 139, 139, 143, 154, 173, 187, 197, 209, 216, 218, 226, 232, 242, 258, 264, 267, 273, 282, 285, 325, 326, 327, 330, 345, 345, 352, 353, 353, 360, 364, 366, 374, 384, 397, 404, 430, 433, 434, 436, 437, 437, 443, 444, 448, 455, 455, 457, 461, 467, 467, 468], "ζ = 1/4*": [35, 37, 57, 82, 83, 90, 95, 95, 101, 102, 104, 107, 107, 110, 116, 122, 124, 129, 130, 133, 134, 138, 138, 148, 157, 164, 179, 197, 210, 212, 226, 230, 235, 243, 257, 264, 268, 273, 277, 289, 322, 326, 329, 330, 343, 345, 353, 353, 355, 361, 363, 365, 374, 384, 398, 404, 430, 432, 435, 435, 436, 437, 443, 445, 449, 454, 455, 458, 462, 467, 467, 468], "ζ = 1/2": [58, 63, 65, 75, 87, 88, 92, 98, 103, 104, 104, 106, 108, 108, 112, 119, 122, 127, 129, 130, 132, 138, 140, 142, 147, 158, 185, 199, 208, 209, 228, 229, 245, 247, 251, 264, 269, 273, 274, 291, 320, 326, 330, 330, 342, 344, 353, 354, 354, 362, 362, 365, 374, 385, 398, 404, 430, 432, 434, 434, 436, 437, 443, 445, 450, 452, 455, 459, 462, 467, 468, 468]}, "(0, ζ, 0)": {"ζ = 0": [0, 0, 0, 81, 88, 95, 97, 97, 98, 106, 107, 107, 112, 115, 117, 118, 128, 128, 132, 134, 134, 139, 139, 143, 154, 173, 187, 197, 209, 218, 219, 226, 232, 246, 251, 264, 267, 273, 282, 285, 326, 326, 327, 330, 344, 345, 352, 353, 353, 360, 364, 366, 373, 384, 397, 404, 430, 433, 434, 436, 437, 437, 443, 444, 448, 455, 455, 457, 461, 467, 467, 468], "ζ = 1/4*": [34, 43, 64, 80, 93, 95, 96, 98, 99, 105, 109, 110, 114, 116, 119, 123, 125, 128, 133, 136, 140, 143, 146, 149, 156, 162, 189, 199, 210, 214, 224, 225, 229, 243, 249, 261, 267, 271, 282, 283, 321, 322, 327, 328, 345, 348, 352, 353, 354, 361, 363, 364, 374, 382, 398, 403, 430, 433, 433, 436, 436, 436, 443, 444, 449, 453, 454, 456, 461, 464, 466, 467], "ζ = 1/2": [62, 62, 74, 74, 97, 97, 99, 99, 105, 105, 109, 109, 114, 114, 126, 126, 133, 133, 137, 137, 140, 140, 154, 154, 157, 157, 200, 200, 208, 208, 224, 224, 235, 235, 251, 251, 268, 268, 282, 282, 317, 317, 326, 326, 349, 349, 353, 353, 356, 356, 362, 362, 378, 378, 401, 401, 431, 431, 435, 435, 436, 436, 443, 443, 452, 452, 453, 453, 461, 461, 466, 466]}, "(0, 0, ζ)": {"ζ = 0": [0, 0, 0, 81, 88, 95, 97, 98, 98, 107, 107, 107, 112, 115, 117, 118, 128, 128, 132, 133, 134, 139, 139, 143, 155, 173, 187, 197, 209, 216, 218, 231, 232, 242, 247, 264, 267, 273, 282, 285, 325, 326, 327, 332, 344, 345, 352, 353, 353, 362, 364, 366, 373, 384, 397, 404, 430, 433, 434, 436, 437, 437, 443, 444, 448, 455, 455, 457, 461, 467, 467, 468], "ζ = 1/4*": [34, 41, 70, 87, 92, 94, 96, 105, 106, 108, 108, 112, 115, 116, 121, 126, 128, 129, 132, 133, 134, 136, 138, 146, 165, 175, 184, 188, 210, 213, 216, 226, 230, 240, 250, 262, 265, 271, 276, 282, 326, 327, 327, 332, 340, 342, 349, 350, 355, 362, 367, 367, 378, 385, 395, 401, 426, 427, 429, 431, 437, 441, 443, 445, 449, 454, 456, 457, 462, 466, 467, 467], "ζ = 1/2": [64, 64, 78, 78, 98, 98, 106, 106, 110, 110, 117, 117, 123, 123, 128, 128, 129, 129, 132, 132, 133, 133, 142, 142, 169, 169, 190, 190, 206, 206, 215, 215, 233, 233, 257, 257, 266, 266, 274, 274, 327, 327, 331, 331, 338, 338, 348, 348, 359, 359, 368, 368, 388, 388, 393, 393, 424, 424, 424, 424, 440, 440, 445, 445, 452, 452, 457, 457, 464, 464, 467, 467]}}, "density_of_states": {"bin_width_cm-1": 25, "percent_of_modes": [0, 0, 2, 7, 11, 11, 5, 3, 5, 4, 6, 2, 2, 7, 7, 5, 2, 10, 11]}, "mean_frequency_cm-1": 267, "mean_frequency_by_element_cm-1": {"Zn": 157, "P": 321}, "debye_temperature_of_the_mean_frequency_K": 511, "widest_gap_cm-1": 25, "branch_groups": [{"branches": 40, "range_cm-1": [0, 291], "kinetic_energy_percent": {"Zn": 55, "P": 45}}, {"branches": 16, "range_cm-1": [316, 404], "kinetic_energy_percent": {"P": 89, "Zn": 11}}, {"branches": 16, "range_cm-1": [423, 468], "kinetic_energy_percent": {"P": 99}}], "zero_point_energy_meV_per_atom": 49.6, "vibrational_free_energy_meV_per_atom": {"50 K": 49, "100 K": 47, "200 K": 35, "298 K": 14, "600 K": -90, "1000 K": -286}, "vibrational_entropy_J_per_K_mol_atoms": {"50 K": 1.8, "100 K": 6.7, "200 K": 16.6, "298 K": 24.6, "600 K": 40.5, "1000 K": 52.9}, "isochoric_heat_capacity_J_per_K_mol_atoms": {"50 K": 4.2, "100 K": 10.4, "200 K": 18.1, "298 K": 21.3, "600 K": 23.9, "1000 K": 24.6}, "isochoric_specific_heat_at_298_K_J_per_g_K": 0.502, "mean_on_site_force_constant_N_per_m": {"Zn": 119, "P": 215}, "rms_displacement_along_one_axis_at_298_K_Å": {"Zn": 0.091, "P": 0.08}, "rms_displacement_along_one_axis_at_0_K_Å": {"Zn": 0.045, "P": 0.047}, "rms_displacement_by_axis_at_298_K_Å": {"Zn": {"a": 0.09, "b": 0.093, "c": 0.091}, "P": {"a": 0.08, "b": 0.081, "c": 0.08}}}, "measured": ["Measured: Debye temperature 288 K (β, monoclinic).", "Measured on ZnP2 (phase not stated): heat capacity 73.2 J/(mol K) (298 K).", "Measured on ZnP2 (tetragonal, P41212): standard entropy 60.2 J/(mol K), or 20.1 J/(K·mol of atoms) (298 K).", "Measured on ZnP2 (tetragonal, P41212): standard entropy 60.2 J/(mol K) (298 K)."], "structure": {"cell": {"a": 8.811, "b": 7.264, "c": 7.533, "beta": 102.34}, "sites": [["Zn", "4e", 0.082, 0.2471, 0.3945], ["Zn", "4e", 0.3923, 0.5962, 0.2243], ["P", "4e", 0.0766, 0.744, 0.8948], ["P", "4e", 0.2351, 0.5191, 0.44], ["P", "4e", 0.242, 0.5157, 0.9282], ["P", "4e", 0.3756, 0.573, 0.7165]], "relaxed_in": "r²SCAN", "starting_structure": "a calculated one from the Materials Project"}, "ground_state": {"method": "r²SCAN", "program": "dft", "energy_above_hull_meV_per_atom": 0, "magnetic_order": "none"}, "notes_on_the_results": {"notes": ["The optical frequencies at Γ are without the shift of the longitudinal modes, which takes none above the highest.", "The zone's boundary is listed only where a wave doubles the cell. The softest mode there has 59% of its kinetic energy on Zn and 41% on P, and moves the atoms mostly along c. Zn moves furthest.", "The remaining notes are on the crystal's structure and ground state.", "At its size, the gap in r²SCAN is typically 20 to 40% too narrow, by our tests, and can be under half the real one."]}, "run_times": {"this_property": ["r²SCAN single point, 163 runs: from 20 s (24 atoms, 128 k-points) to 1.8 min (48 atoms, 4×4×4 k-mesh) on 16 vCPUs, summing to 2.6 h.", "r²SCAN DFPT permittivity and Born charges with their ground state (24 atoms, 54 k-points, 250-point k-mesh for the density and further k-points of its own for the field's response): 6.0 min on 16 vCPUs (AMD EPYC).", "phonopy, phonon spectrum and thermal properties from given force constants (24 atoms): 7 s on 4 vCPUs (AMD EPYC).", "phonopy, phonon density of states from given force constants (24 atoms): 4 s on 4 vCPUs (Intel Xeon).", "phonopy, phonon dispersion from given force constants (24 atoms): 3 s on 4 vCPUs (Intel Xeon).", "Together these used 43 vCPU-hours."]}}